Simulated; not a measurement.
{"formula": "Cs3Ac2NpSe6", "space_group": "C2/m", "property": "Bader charges", "method": {"name": "r²SCAN+rVV10, with Bader's analysis of the density", "program": "our DFT code", "known_error": "In our tests on over 100 crystals, our DFT code's and VASP's mean charges of an element differed by 0.01 e in the median, and by about 0.3 e at most, in perchlorates, where our DFT code's match a calculation with all the electrons."}, "notes": ["A Bader charge is not an oxidation state: in a salt it's usually smaller, and in an alloy it also counts how the atoms share the space.", "Our own script averages the atoms' charges, and gives any maximum of the density on a bond between two like atoms of a non-metal or metalloid to those atoms.", "The values leave out spin–orbit coupling.", "The remaining notes are on the crystal's structure and ground state.", "A partly filled 5f shell has several states in r²SCAN, and a calculation can end in one that is up to 0.1 eV per atom above the lowest, with another gap and another ranking of the magnetic orders.", "The ground state's moments on neptunium are the spins alone, without the orbital moments that spin–orbit coupling brings. The real moments on neptunium, and their order, may be quite different, or they may vanish.", "r²SCAN puts the filled 5f levels of neptunium too high and the empty ones too low, so the real gap may be much wider than r²SCAN's.", "With spin–orbit coupling a gap in r²SCAN+rVV10 is usually too narrow, so it needn't be nearer the real one than the gap without.", "r²SCAN+rVV10 can choose the wrong magnetic order, or give one to a crystal that really has none."], "caution": "The crystal's structure or ground state is in some doubt; see the notes after the results.", "structure": {"cell": {"a": 7.821, "b": 13.545, "c": 8.738, "beta": 107.34}, "sites": [["Cs", "2a", 0, 0, 0], ["Cs", "4g", 0, 0.3309, 0], ["Ac", "4h", 0, 0.1663, 0.5], ["Np", "2d", 0, 0.5, 0.5], ["Se", "4i", 0.2448, 0, 0.6969], ["Se", "8j", 0.2257, 0.3397, 0.6955]], "relaxed_in": "r²SCAN+rVV10", "starting_structure": "a calculated one from the Alexandria database"}, "values": {"mean_charges_e": {"Cs": 0.78, "Ac": 2.0, "Np": 1.82, "Se": -1.36}, "mean_basin_volumes_Å3": {"Cs": 39.7, "Ac": 26.3, "Np": 23.0, "Se": 41.2}}, "ground_state": {"method": "r²SCAN+rVV10", "program": "our DFT code", "energy_above_hull_meV_per_atom": 6, "magnetic_order": "antiferromagnetic"}, "notes_on_the_results": {"notes": ["The remaining notes are on the crystal's structure and ground state.", "The ground state's band edges weren't searched for again with spin–orbit coupling, so its gap with that may be too wide."]}, "run_times": {"this_property": ["Our DFT code, r²SCAN+rVV10 single point with Bader charges (24 atoms, 64 k-points, spin-polarised): 12 min on 16 vCPUs (Intel Xeon)."]}}